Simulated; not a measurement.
{"formula": "CdCl2", "space_group": "R-3m", "property": "lattice thermal conductivity", "of": {"temperature_K": 300}, "method": {"name": "the phonons' Boltzmann equation with three-phonon, four-phonon and isotope scattering, and wave-like tunnelling between branches, on forces from r²SCAN+rVV10", "program": "The DFT code, phono3py 4.13 and FourPhonon 1.3, with our own scripts for the force constants", "known_error": "In our test of r²SCAN+rVV10 near 300 K on 14 crystals of layers or chains, and none of molecules, it was typically a factor of 1.4 from the measured value, and mostly too high."}, "notes": ["The conductivity is a mean over directions, for the perfect lattice as it is at 0 K, whether or not that survives to this temperature.", "The force constants were fitted to the forces in 96 randomly displaced supercells, with Born charges found by perturbation theory with r²SCAN.", "Across weak bonds the value is the least sure: in three layered crystals, other random supercells moved it by 11 to 24%, and the ratio of the best direction to the worst by up to 37%.", "The strongest bonds set the cubic forces' share, which says little of a loosely held atom.", "The carriers' medians are weighted by the heat that each mode carries, and that of the free path needn't be the product of the other two. These medians follow whichever modes still carry the heat, so more scattering can raise them.", "The carriers' speed along a direction is only its part that way, and the figures that name no direction are of the mean.", "Branches are counted from the lowest at each wavevector.", "The phonons' mesh has 5,415 wavevectors, and a listed mode's share of the heat is that of all its equivalent wavevectors together. The modes nearest Γ also stand for the longer waves that the mesh misses, so their shares, and those of the lowest frequencies, depend on the mesh.", "Tunnelling between branches is in the conductivity, and is left out of the shares of the heat and of the medians.", "Wavevectors q are in the reciprocal axes of the conventional cell.", "The remaining notes are on the crystal's structure and ground state.", "The gap of a halide in r²SCAN+rVV10 is typically 25 to 35% too narrow, by our tests."], "caution": "Some of these results are doubtful; see the notes after them.", "values": {"conductivity_W_per_m_K": 2.7, "conductivity_by_axis_W_per_m_K": {"a": 3.6, "b": 3.6, "c": 0.89}, "isotopically_pure_conductivity_W_per_m_K": 2.7, "conductivity_in_100_nm_grains_W_per_m_K": 2.0, "conductivity_by_axis_within_one_100_nm_grain_W_per_m_K": {"a": 2.8, "b": 2.8, "c": 0.58}, "frequency_below_which_heat_is_carried_in_100_nm_grains_cm-1": {"50%": 52, "90%": 142}, "percent_of_heat_by_the_lowest_three_branches_in_100_nm_grains": 87, "lattice_thermal_diffusivity_mm2_per_s": 1.7, "isochoric_heat_capacity_MJ_per_m3_K": 1.6, "heat_carriers": {"median_free_path_nm": 18, "median_speed_km_per_s": 2.0, "median_lifetime_ps": 8.2, "percent_of_heat_capacity_that_carries_half_the_heat": 2.2}, "heat_carriers_along_the_best_direction": {"median_speed_km_per_s": 1.7, "median_lifetime_ps": 6.9, "percent_of_heat_capacity_that_carries_half_the_heat": 1.5}, "heat_carriers_along_the_worst_direction": {"median_speed_km_per_s": 1.2, "median_lifetime_ps": 28, "percent_of_heat_capacity_that_carries_half_the_heat": 0.24}, "frequency_below_which_heat_is_carried_cm-1": {"50%": 41, "90%": 108}, "percent_of_heat_by_frequency_cm-1": {"0 to 20": 15, "20 to 40": 34, "40 to 60": 19, "60 to 80": 15, "80 to 100": 6, "100 to 120": 2, "120 to 140": 2, "140 to 160": 3, "160 to 180": 2, "over 180": 3}, "percent_of_heat_by_branch": {"1": 15, "2": 34, "3": 41, "4": 3, "5": 3, "6": 1, "7 to 9": 3}, "modes_that_carry_the_most_heat": [{"branch": 3, "at": "q = (1/19, 0, 0)", "equivalent_wavevectors": 6, "frequency_cm-1": 20, "speed_km_per_s": 3.8, "lifetime_ps": 58, "percent_of_heat": 4.1}, {"branch": 2, "at": "q = (1/19, 0, 0)", "equivalent_wavevectors": 6, "frequency_cm-1": 11, "speed_km_per_s": 2.1, "lifetime_ps": 130, "percent_of_heat": 2.8}, {"branch": 3, "at": "q = (0, 1/19, 1/5)", "equivalent_wavevectors": 6, "frequency_cm-1": 22, "speed_km_per_s": 3.6, "lifetime_ps": 50, "percent_of_heat": 2.6}, {"branch": 3, "at": "q = (1/19, 0, 1/5)", "equivalent_wavevectors": 6, "frequency_cm-1": 21, "speed_km_per_s": 3.5, "lifetime_ps": 41, "percent_of_heat": 2.1}, {"branch": 3, "at": "q = (1/19, 1/19, 1/5)", "equivalent_wavevectors": 12, "frequency_cm-1": 35, "speed_km_per_s": 3.5, "lifetime_ps": 19, "percent_of_heat": 1.5}, {"branch": 3, "at": "q = (0, 0, 1/5)", "equivalent_wavevectors": 2, "frequency_cm-1": 9, "speed_km_per_s": 2.3, "lifetime_ps": 220, "percent_of_heat": 1.4}, {"branch": 2, "at": "q = (1/19, 0, 1/5)", "equivalent_wavevectors": 6, "frequency_cm-1": 13, "speed_km_per_s": 2.0, "lifetime_ps": 84, "percent_of_heat": 1.4}, {"branch": 2, "at": "q = (0, 1/19, 1/5)", "equivalent_wavevectors": 6, "frequency_cm-1": 11, "speed_km_per_s": 1.9, "lifetime_ps": 78, "percent_of_heat": 1.1}], "heat_capacity_weighted_anharmonic_linewidth_percent_of_frequency": 4.6, "cubic_forces_at_classical_thermal_displacements_percent_of_harmonic": 25, "four_phonon_percent_of_heat_carrying_phonons_scattering": 14, "tunnelling_percent_of_conductivity": 5}, "structure": {"cell": {"a": 3.833, "c": 17.45}, "sites": [["Cd", "3a", 0, 0, 0], ["Cl", "6c", 0, 0, 0.2511]], "relaxed_in": "r²SCAN+rVV10", "starting_structure": "a measured one from the Crystallography Open Database"}, "ground_state": {"method": "r²SCAN+rVV10", "program": "dft", "energy_above_hull_meV_per_atom": 0, "magnetic_order": "none"}, "notes_on_the_results": {"notes": ["The conductivity would be 20% higher without four-phonon scattering, and 5% lower in the relaxation-time approximation.", "Our own correction for the longest sound waves, which phono3py's mesh samples poorly, gives 7% of the conductivity.", "The grains' walls are taken to scatter every phonon. The conductivity in grains includes 0.13 W/(m K) of tunnelling, which was calculated again with the walls' scattering added to the modes' widths. The values by axis within one grain include tunnelling.", "Tunnelling isn't calculated again for the mean values without four-phonon scattering and with one isotope of each element, but is held at 0.13 W/(m K).", "By the fitted force constants, the lowest optical mode at Γ is 136 cm⁻¹, moving the atoms mostly perpendicular to c, with 100% of its kinetic energy on Cl; and the lowest mode of the waves that double the cell, at q = (0, 0, 3/2), is 24 cm⁻¹, moving the atoms mostly perpendicular to c, with 64% of its kinetic energy on Cd and 36% on Cl. Under 40 cm⁻¹ the fit can be off by tens of cm⁻¹, and can hide a weak instability. A mode can be low because its atoms are heavy, so these shares needn't show which atom is held most loosely.", "At 300 K its phonons are strongly damped. Heat then also shifts their frequencies, which is left out, and can change the value by a third or more.", "A separate calculation of its harmonic spectrum, by frozen waves, found no imaginary mode at its own wavevectors."]}, "run_times": {"this_property": ["Drawing of randomly displaced supercells: 1 s on 4 vCPUs (Intel Xeon).", "r²SCAN+rVV10 single point, 96 runs: from 5 s (24 atoms, 4 k-points) to 24 s (30 atoms, 2×2×2 k-mesh) on 4 vCPUs (AMD EPYC), summing to 21 min.", "r²SCAN+rVV10 single point, 4 runs (30 atoms): from 6 s (12 k-points) to 10 s (9 k-points) on 16 vCPUs, summing to 33 s.", "r²SCAN DFPT permittivity and Born charges with their ground state (3 atoms, 196 k-points, further k-points of its own for the field's response): 18 s on 4 vCPUs (AMD EPYC).", "phono3py and FourPhonon, phonon Boltzmann transport with three-phonon scattering and randomly sampled four-phonon processes, after a fit of force constants to given forces (3 atoms, 5,415 three-phonon q-points): 4.1 min on 16 vCPUs (AMD EPYC).", "Together these used 2.6 vCPU-hours."]}}